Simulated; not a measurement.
{"film": "amorphous InGaZnO₄", "defect": "one added H", "method": "Plane-wave PAW DFT in VASP 6.6.1, with the potentials In_d, Ga_d_GW, Zn, O and H, at 450 eV, in a periodic amorphous cell of about 72 metal atoms, made self-consistent at the one k-point (¼, ¼, ¼). Each run begins with a rough one in PBEsol, which in a charged cell gives a BRMIX warning, as it starts from neutral atoms. Every run is a single point at a structure that r²SCAN relaxed in our DFT code, in a cell that a learned potential had quenched. A defect's structure is a minimum from a search about one site. It needn't be the lowest there, nor its charge the stable one. The cell has one defect for about 100 O, and a uniform background cancels any charge. Its O are matched to the perfect film's by the least movement, which also names any vacant site, and a distance from the defect is from the nearest of that site and its H. r²SCAN and LAK are meta-GGAs, and HSE06 is a screened hybrid. A quadrupole coupling, as NMR sees it, is C_Q = eQV_zz/h, where V_zz is the largest principal value in size of the electric field gradient at the nucleus, with the atoms at rest and no spin. η is that tensor's asymmetry, from 0 to 1, and near 1 the sign of C_Q means little. Q is 2.85783 for ²H, −25.58 for ¹⁷O, 772 for ¹¹⁵In, 107 for ⁷¹Ga and 122 for ⁶⁷Zn, in mb (Pyykkö, Mol. Phys. 116, 1328, 2018), the last good to 8%. The cores are frozen, so their polarisation is left out. The atoms described are any H, any hydroxyl's O, the nearest metal to any H on metal and, where electrons are trapped, the nearby metal or pair of metals whose spheres gain most s electrons in r²SCAN. Beside an H, those must also match the metals that hold the electrons in our DFT code. If that leaves no O or no metal, the most changed one is added, which is that within 4 Å whose 1s level the defect moves most, up or down. In, Ga and Zn count as bonded to O within 2.65, 2.35 and 2.5 Å, and to H within 2.45, 2.2 and 2.25, and H to O within 1.3.", "film's_making": "The film is modelled by 8 cubic, periodic and stoichiometric cells of 168 atoms, with no surface and no hydrogen of their own. A learned potential cooled each from a melt, at 10 K/ps from 1,900 to 700 K, at no pressure. r²SCAN relaxed the cells to zero pressure, though a cube keeps a shear stress of about 1 GPa, and aged them: it put a vacancy (neutral, and +2) or a proton at each O, or a hydride beside each metal atom, relaxed, undid that and relaxed again, and kept any form that was over 0.04 eV lower with no O–O or metal–metal bond. A wider search can still find lower ones. A sputtered or ALD film isn't made so, and its structure may differ.", "known_errors": "Against PySCF's r²SCAN with all electrons in 11 small molecules, the gradients at In, Ga and Zn were on average 10 to 12% too small with the usual potentials, and 2 to 4% with semicore ones, which free the next s and p shells. With either they were about 4% too small at O, and 3% too large at H. In four cells of amorphous InGaZnO₄, semicore potentials raised In's by 10%, Ga's by 9% and Zn's by 4%. No value here is corrected for that. In five defects' cells with the usual potentials, a cutoff of 600 eV or four k-points moved an element's in r²SCAN by under 1% on average. No larger cell was tried, and no second code has repeated a film.", "lab_check": "Against seven measured couplings of Zn, Ga and O in crystalline oxides and hydroxides, r²SCAN's median miss was 20%, which misses our bar of 15%, LAK's 20% and HSE06's 18%. r²SCAN's were 20 to 26% too small at three Ga, 43% at the one Zn, and up to 17% too large at three O. With semicore potentials, which we tried afterwards, its median miss was 18%. We found none at In or H, or in a film.", "series": "Quadrupole couplings: added H atoms in amorphous InGaZnO₄", "cell": {"name": "cell 2, site 136", "atoms_with_no_defect": "In24 Ga24 Zn24 O96", "side_Å": 12.93, "film's_density_g/cm³": 5.84}, "charge": "−1", "hydrogen_is": "H on metal", "atoms_within_4_Å_of_the_defect_or_described_below,_by_their_numbers_in_this_cell,_xyz_in_Å": "H 168: 0.00 0.00 0.00; Ga 40: -0.26 1.01 1.34; Zn 52: 1.54 -0.73 -0.32; O 123: -0.04 -0.38 2.53; O 86: -0.09 2.62 -0.40; O 160: 2.11 0.58 -1.67; O 103: -2.03 1.61 1.34; O 84: 2.75 -0.26 1.09; O 136: -0.67 -2.90 0.46; O 162: -1.99 0.67 -2.15; Ga 31: 1.31 2.24 -1.58; O 89: 1.10 2.10 1.94; O 121: 1.39 -2.13 -1.72; In 22: -2.15 2.36 -0.81; Ga 35: 1.73 -0.84 2.80; Ga 32: -0.14 -3.15 -1.27; Zn 51: -2.38 -2.27 1.20; Zn 62: 2.93 1.67 1.45; O 133: -3.59 -1.07 0.16; In 7: 1.90 -0.75 -3.28; Ga 26: 0.95 3.69 0.92; Ga 27: -0.99 1.17 -3.62; O 102: 2.42 3.11 -0.20; O 73: 0.43 2.27 -3.24", "about_this_form": ["This form is a minimum in r²SCAN, but not in HSE06. Relaxing it in HSE06 in our DFT code led to another structure, with a move of 0.7 Å. All values here, HSE06's included, are at r²SCAN's structure.", "This form came from a search for H on metal, which usually isn't the lowest at this charge: in r²SCAN a hydroxyl beside a metal–metal bond is often lower."], "nuclei": [{"nucleus": "²H of atom 168", "is": "an H on metal", "neighbours_(and_how_many_O_each_metal_has)": "Ga at 1.69 Å (3 O), Zn at 1.74 Å (3 O); nearest O at 2.56 and 2.65 Å", "C_Q_MHz": {"r²SCAN": 0.06, "LAK": 0.063, "HSE06": 0.063}, "η": {"r²SCAN": 0.39, "LAK": 0.38, "HSE06": 0.39}}, {"nucleus": "¹⁷O of atom 102", "is": "the most changed O within 4 Å", "neighbours_(and_how_many_O_each_metal_has)": "Ga at 1.94 Å (6 O), Ga at 1.96 Å (5 O), Ga at 1.97 Å (5 O), Zn at 2.25 Å (4 O)", "from_the_defect_Å": 3.95, "in_the_perfect_film": "Ga at 1.85 Å (4 O), Ga at 1.88 Å (5 O), Ga at 1.90 Å (4 O)", "moved_from_there_Å": 0.53, "in_the_perfect_film_in_r²SCAN": {"C_Q_MHz": 4.02, "η": 0.12}, "C_Q_MHz": {"r²SCAN": -1.46, "LAK": -1.39, "HSE06": -1.53}, "η": {"r²SCAN": 0.54, "LAK": 0.49, "HSE06": 0.54}}, {"nucleus": "⁷¹Ga of atom 40", "is": "the nearest metal to an H on metal", "neighbours": "O at 1.84, 1.85 and 1.87 Å; H at 1.69 Å; nearest metal Ga at 2.97 Å", "from_the_defect_Å": 1.69, "in_the_perfect_film": "O at 1.82, 1.84, 1.84 and 1.87 Å; nearest metal Ga at 3.08 Å", "moved_from_there_Å": 0.39, "in_the_perfect_film_in_r²SCAN": {"C_Q_MHz": 25.8, "η": 0.17}, "C_Q_MHz": {"r²SCAN": 11.4, "LAK": 11.3, "HSE06": 11.9}, "η": {"r²SCAN": 0.31, "LAK": 0.33, "HSE06": 0.31}}], "other_atoms_within_4_Å": {"columns": "the atom (and its neighbours), its distance from the defect in Å, C_Q in MHz in the perfect film in r²SCAN, the same here in r²SCAN, LAK and HSE06, and η here in r²SCAN", "rows": ["Zn 52 (3 O and 1 H, was 4 O) 1.74 40.2 -18.7 -18.8 -19.5 0.02", "O 123 (Ga2Zn) 2.56 4.74 5.18 4.81 5.41 0.52", "O 86 (InGa2) 2.65 4.93 3.60 3.41 3.76 0.15", "O 160 (InGa2Zn) 2.75 -2.72 -3.08 -2.95 -3.23 0.50", "O 103 (InGa2) 2.91 5.19 5.60 5.25 5.81 0.84", "O 84 (InGaZn2) 2.97 3.68 -2.87 -2.82 -2.89 0.70", "O 136 (GaZn2) 3.01 5.11 4.92 4.68 5.04 0.54", "O 162 (InGaZn) 3.01 4.81 5.00 4.68 5.17 0.28", "Ga 31 (5 O, was 4 O) 3.04 11.3 19.6 19.7 20.3 0.46", "O 89 (Ga2Zn) 3.06 4.15 3.33 -3.15 3.43 0.96", "O 121 (InGaZn2, was InGaZn) 3.07 4.87 -3.17 -3.02 -3.34 0.81", "In 22 (6 O) 3.29 195 126 124 129 0.21", "Ga 35 (5 O) 3.39 23.1 25.1 25.4 25.8 0.21", "Ga 32 (4 O) 3.40 16.0 16.9 17.0 17.7 0.95", "Zn 51 (4 O) 3.50 31.1 31.3 32.0 31.8 0.31", "Zn 62 (4 O) 3.67 33.4 30.7 31.4 31.5 0.75", "O 133 (InGaZn) 3.75 5.10 4.78 4.40 5.02 0.60", "In 7 (5 O) 3.87 -189 -234 -231 -248 0.74", "Ga 26 (6 O, was 5 O) 3.92 28.3 -17.8 -17.9 -18.3 0.89", "Ga 27 (4 O) 3.93 16.6 14.5 14.5 15.0 0.43", "O 73 (InGa2) 3.98 4.86 4.53 4.22 4.70 0.31"]}, "run_times": ["r²SCAN ground state, with core levels and field gradients, in VASP, 2 runs (168 to 169 atoms): 518 to 1,333 s each on 16 vCPUs (AMD EPYC).", "LAK ground state, with core levels and field gradients, in VASP (169 atoms): 624 s on 16 vCPUs (Intel Xeon).", "HSE06 ground state, with core levels and field gradients, in VASP (169 atoms): 3,368 s on 16 vCPUs (Intel Xeon)."]}